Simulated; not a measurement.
{"formula": "Ni7Rh3", "space_group": "C2/m", "property": "magnetic moments under pressure", "method": {"name": "r²SCAN, from cells of slightly less and more volume with the shape and atoms relaxed, at 0 K", "program": "dft", "known_error": "In our tests of r²SCAN on three strongly magnetic metals, the net moment's fall with pressure was within 12% of the measured one in two of them, but three times too small in YFe₂, and in 29 crystals whose d ln m/d ln V was 1 or more, another meta-GGA found no magnetic order in half, and typically differed by a factor of two in the rest."}, "notes": ["The remaining notes are on the crystal's structure and ground state.", "r²SCAN can give a metal moments that are too large, or that the real one lacks, and can choose the wrong order."], "caution": "The crystal's structure or ground state is in some doubt; see the notes after the results.", "values": {"log_moment_slope_with_log_volume": 0.92, "hydrostatic_bulk_modulus_GPa": 223}, "structure": {"cell": {"a": 12.978, "b": 3.612, "c": 5.101, "beta": 101.34}, "sites": [["Ni", "2a", 0, 0, 0], ["Ni", "4i", 0.1996, 0, 0.5976], ["Ni", "4i", 0.4014, 0, 0.1992], ["Ni", "4i", 0.402, 0, 0.7003], ["Rh", "2c", 0, 0, 0.5], ["Rh", "4i", 0.1987, 0, 0.1068]], "relaxed_in": "r²SCAN", "starting_structure": "a calculated one from the Alexandria database"}, "ground_state": {"method": "r²SCAN", "program": "dft", "energy_above_hull_meV_per_atom": 16, "magnetic_order": "ferromagnetic"}, "notes_on_the_results": {"notes": ["With 2% less and more volume (steps of 0.02 in ln V), and the shape and atoms relaxed, in the same magnetic order, the pressure changes by +4.69 and −4.24 GPa, which is a bulk modulus of 223 GPa. Each 1% of volume changes a by 0.32%, b by 0.36% and c by 0.32%, and the angles too.", "The integral of the spin density's size, which is 1.03 μB per atom, changes by −1.83% when squeezed and by +1.85% when stretched, so d ln m/d ln V is 0.92. The net moment changes by −0.137 and +0.138 μB per formula unit.", "The remaining notes are on the crystal's structure and ground state.", "The ground state leaves out spin–orbit coupling, which is strong on Rh, and can change or remove the moments, and with them the order and any gap."]}, "run_times": {"this_property": ["r²SCAN relaxation in a fixed cell, 9 runs (10 atoms, 768 k-points, spin-polarised): from 40 s to 2.2 min (both of those: 3 steps) on 16 vCPUs, summing to 12 min."]}}